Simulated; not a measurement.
{"formula": "Ru2WAl", "space_group": "Fm-3m", "property": "Mössbauer parameters", "of": {"nucleus": "99Ru"}, "method": {"name": "r²SCAN", "program": "dft", "known_error": "In our tests its isomer shifts missed 11 measured ones by 0.06 mm/s on average, of a range of 1.9."}, "notes": ["The parameters are for atoms at rest. Velocities are for the γ ray of 89.4 keV.", "The hyperfine field rests on the calculated magnetic order, leaves out its orbital and dipolar parts, which can be as large, and isn't given as a value. In our tests on two oxides, with parallel spins, it was 0.9 and 2.9 times the measured one.", "The isomer shift is against Ru metal, from the density at the nucleus by a straight line that is fitted to the measured shifts of 11 sites. Four of those are complex ions, which we calculated in salts of our own choice.", "The values leave out spin–orbit coupling."], "caution": "The crystal's structure or ground state is in some doubt; see the notes after the results.", "structure": {"cell": {"a": 6.092}, "sites": [["Ru", "8c", 0.25, 0.25, 0.25], ["W", "4a", 0, 0, 0], ["Al", "4b", 0.5, 0.5, 0.5]], "relaxed_in": "r²SCAN", "starting_structure": "a calculated one from the Alexandria database"}, "values": {"sites": {"Ru": {"isomer_shift_mm_per_s": -0.26, "quadrupole_coupling_mm_per_s": 0, "contact_hyperfine_field_T": null}}}, "ground_state": {"method": "r²SCAN", "program": "dft", "energy_above_hull_meV_per_atom": 99, "magnetic_order": "ferromagnetic"}, "notes_on_the_results": {"notes": ["At Ru the calculation gives a contact hyperfine field of −8.0 T, counted as positive along the crystal's net spin moment.", "By Löwdin's projections, Ru's d orbitals hold 7.43 electrons. These counts move charge from anions to cations, so they compare only between sites with like neighbours, and to about 0.03 electron.", "The remaining notes are on the crystal's structure and ground state.", "DFT often gives a metal weak moments that the real one lacks, so this one's may not be real."]}, "run_times": {"this_property": ["r²SCAN single point with electric field gradients (4 atoms, 26×26×26 k-mesh, spin-polarised): 28 s on 16 vCPUs (Intel Xeon).", "r²SCAN single point with electric field gradients (4 atoms, 19×19×19 k-mesh, spin-polarised): 48 s on 4 vCPUs (Intel Xeon).", "r²SCAN single point (4 atoms, 16×16×16 k-mesh, spin-polarised): 39 s on 4 vCPUs (Intel Xeon).", "Together these used 13 vCPU-minutes."]}}